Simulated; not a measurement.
{"molecule": "WMe6", "what": "The cross section and rate for the ionisation of hexamethyltungsten by electrons, with its polarisability, in the gas", "formula": "C6H18W", "ligands": {"Me": "methyl"}, "about": "Each species is calculated as one molecule in vacuum, in its lowest form found. Molecules are chosen to fill series, and some have never been made.", "series": ["The ions of WX6, in the gas", "The ions of WMeₙ, in the gas"], "method": {"structure": "The lowest form found of the neutral, a singlet, from starts that the learned potential OrbMol-v2 proposed. It was relaxed in ωB97X-D3(BJ), in PySCF.", "cross_section": "The binary-encounter-Bethe (BEB) model of Kim and Rudd (Phys. Rev. A 50, 3954), a formula with no fitted constant, on the binding and kinetic energies of Hartree–Fock orbitals from PySCF 2.15.1. Those are in def2-TZVP. The level with the largest share (99%) of the orbital that ωB97X-D3(BJ)'s ion lacks is moved to ωB97M-V's vertical ionisation energy, as is any that lies above that, and the others keep Hartree–Fock's energies, which are often too deep. The rates depend strongly on those levels, so they're rougher than the peak. It's the total over all the ions that a collision gives, but leaves out excitation followed by autoionisation. Orbitals of like energies are listed together. Atoms beyond Ne have that basis uncontracted, and SBKJC core potentials, after Huo and Kim (Chem. Phys. Lett. 319, 576). Ionisation from those cores is left out.", "on_G₀W₀'s_levels": "The same sum, on ωB97X-D3(BJ)'s orbitals in that basis, with their binding energies from PySCF's G₀W₀ (density-fitted, by analytic continuation), and with no level moved. Each estimates a band of the photoelectron spectrum, without spin–orbit coupling, though beyond about 20 eV a real band often breaks up into satellites. Levels that DFT puts deeper than 40 eV only keep DFT's energies, and are marked so. A level's make-up is Löwdin's, in the free atoms' orbitals.", "dipole_and_polarisability": "ωB97M-V without its VV10 term, in PySCF, with all electrons in x2c-TZVPPall and diffuse functions. The polarisability is the electronic part alone, from the dipole in small static fields."}, "checks_against_measurements": ["On 1 measured peak cross section of a transition metal's compound, BEB on Hartree–Fock's levels is off by 0.30 Å² (2.0%), but that is too few to judge. BEB on G₀W₀'s levels is off by 9.7%.", "The rates, and the cross sections away from the peak, aren't checked.", "On 23 measured first photoelectron bands of transition metals' compounds (mostly closed shells), G₀W₀ is off by a mean of 0.25 eV (2.6%) and at most 0.7 eV, which passes the limit of 5% that was set beforehand. Their deeper levels aren't checked.", "On 16 measured polarisabilities (of hydrides, halides, three metallocenes and OsO4), ωB97M-V is off by a mean of 0.31 Å³ (3.6%), which passes the limit of 6% that was set beforehand, as do its trends. It had no case like this one, so this counts as unchecked."], "vertical_ionisation_energy_eV": {"ωB97M-V": 8.79, "PBE0-D3(BJ)": 8.45, "r²SCAN-D4": 8.25, "B2GP-PLYP-D3(BJ)": 8.63, "CCSD(T)": 8.74}, "Hartree–Fock_orbitals_[binding_eV,kinetic_eV,electrons]": [[9.7, 33.2, 2, "moved to the ionisation energy"], [10.7, 35.0, 4], [12.0, 35.2, 4], [13.3, 26.5, 2], [13.6, 28.5, 6], [14.9, 25.9, 10], [15.1, 25.1, 2], [15.8, 23.2, 4], [16.6, 21.6, 2], [24.3, 34.7, 4], [25.0, 33.1, 6], [26.1, 29.6, 2], [55.0, 50.1, 6], [95.5, 36.9, 2], [304.8, 435.9, 12]], "BEB_cross_section_Å²": {"10 eV": 0.216, "12 eV": 0.867, "15 eV": 2.9, "20 eV": 8.47, "30 eV": 16.1, "50 eV": 22.2, "70 eV": 23.4, "100 eV": 22.6, "200 eV": 17.7, "500 eV": 10.3, "1000 eV": 6.23}, "its_peak": {"eV": 72, "Å²": 23.4}, "BEB_rate_coefficient_for_Maxwellian_electrons_m³_per_s": {"kT = 2 eV": {"value": 5.5e-16, "with_the_methods'_highest_and_lowest_ionisation_energies": [5.5e-16, 6.6e-16]}, "kT = 3 eV": {"value": 4.5e-15, "with_the_methods'_highest_and_lowest_ionisation_energies": [4.5e-15, 4.9e-15]}, "kT = 5 eV": {"value": 3e-14, "with_the_methods'_highest_and_lowest_ionisation_energies": [3e-14, 3.2e-14]}, "kT = 10 eV": {"value": 1.6e-13, "with_the_methods'_highest_and_lowest_ionisation_energies": [1.6e-13, 1.6e-13]}}, "on_G₀W₀'s_levels": {"G₀W₀_levels_[binding_eV,kinetic_eV,electrons,make-up]": [[8.9, 34.4, 2, "75% C 2p"], [9.6, 36.2, 4, "56% C 2p, 29% W 5d"], [10.6, 36.2, 4, "52% C 2p, 34% W 5d"], [12.1, 27.3, 2, "68% C 2p, 20% H 1s"], [12.5, 29.1, 6, "58% C 2p, 38% H 1s"], [13.7, 26.5, 10, "58% C 2p, 36% H 1s"], [13.9, 25.5, 2, "58% C 2p, 38% H 1s"], [14.6, 23.6, 4, "57% C 2p, 33% H 1s"], [15.2, 21.8, 2, "58% C 2p, 31% H 1s"], [21.0, 35.6, 4, "50% C 2s, 38% H 1s"], [21.7, 33.8, 6, "52% C 2s, 41% H 1s"], [22.5, 30.1, 2, "50% C 2s, 37% H 1s"], [49.3, 50.1, 6, "97% W 5p", "DFT's"], [85.2, 37.4, 2, "94% W 5s", "DFT's"], [278.9, 435.5, 12, "99% C 1s", "DFT's"]], "BEB_cross_section_Å²": {"10 eV": 0.304, "12 eV": 1.5, "15 eV": 4.77, "20 eV": 11.3, "30 eV": 20.0, "50 eV": 26.2, "70 eV": 27.2, "100 eV": 26.0, "200 eV": 20.1, "500 eV": 11.6, "1000 eV": 6.96}, "its_peak": {"eV": 68, "Å²": 27.2}, "BEB_rate_coefficient_for_Maxwellian_electrons_m³_per_s": {"kT = 2 eV": 8.5e-16, "kT = 3 eV": 6.6e-15, "kT = 5 eV": 4.1e-14, "kT = 10 eV": 2e-13}, "agreement": "Its first level, at 8.87 eV, is 1% above ωB97M-V's vertical ionisation energy without its spin–orbit shift. Its peak is 16% above that on Hartree–Fock's levels, and its rate at kT = 3 eV is 47% above theirs."}, "in_ωB97M-V": {"dipole_moment_D": 1.17, "mean_polarisability_Å³": 19.8}, "atoms_in_ωB97X-D3(BJ)_Å": "W 0.000 0.000 0.000; C 1.623 1.083 0.857; H 2.565 0.524 0.727; H 1.703 2.017 0.272; H 1.515 1.346 1.919; C -1.203 1.748 -0.200; H -2.134 1.625 -0.771; H -0.570 2.491 -0.718; H -1.451 2.154 0.795; C 0.781 0.183 -1.975; H -0.025 0.053 -2.716; H 1.150 1.221 -2.057; H 1.604 -0.500 -2.227; C -1.949 -0.670 0.678; H -2.355 0.041 1.417; H -2.596 -0.626 -0.217; H -2.006 -1.683 1.095; C 0.491 -1.170 1.760; H -0.039 -2.122 1.884; H 0.240 -0.519 2.617; H 1.576 -1.362 1.795; C -0.086 -2.036 -0.746; H -0.566 -2.052 -1.739; H 0.968 -2.337 -0.880; H -0.578 -2.777 -0.105", "run_times": ["ωB97X-D3(BJ) relaxations of a neutral species, with its vibrations, and its single points in four functionals and with spin–orbit coupling, and its ions at that structure, its Hartree–Fock orbitals and its dipole in small fields, in PySCF (25 atoms): 1,890 s on 8 vCPUs (AMD EPYC).", "ωB97X-D3(BJ) single points of a neutral and its cation, with the neutral's Hartree–Fock orbitals and G0W0 levels, in PySCF (25 atoms): 126 s on 8 vCPUs (Intel Xeon)."]}